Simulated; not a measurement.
{"formula": "Ta4Ni3S16", "space_group": "C2/m", "property": "vacancy", "of": {"defect": "Ni vacancy", "charge": 0}, "method": {"name": "r²SCAN+rVV10 supercell, relaxed in a fixed cell", "program": "dft", "known_error": "In 25 pure metals the vacancy's energy was 0.3 eV from the measured one on average and up to 1.1 eV off; no alloy or metallic compound was checked, and of magnetic compounds only two oxides, whose O vacancies were 0.3 and 0.9 eV too high."}, "notes": ["An element's sites are numbered in the order in which the structure lists them.", "The values leave out spin–orbit coupling."], "caution": "Some of these results are doubtful; see the notes after them.", "structure": {"cell": {"a": 19.066, "b": 3.355, "c": 15.29, "beta": 118.48}, "sites": [["Ni", "2a", 0, 0, 0], ["Ni", "4i", 0.1631, 0, 0.7079], ["Ta", "4i", 0.2822, 0, 0.4136], ["Ta", "4i", 0.4196, 0, 0.1448], ["S", "4i", 0.0151, 0, 0.2619], ["S", "4i", 0.1129, 0, 0.5363], ["S", "4i", 0.1157, 0, 0.9907], ["S", "4i", 0.1831, 0, 0.8678], ["S", "4i", 0.2403, 0, 0.2451], ["S", "4i", 0.3163, 0, 0.6019], ["S", "4i", 0.4256, 0, 0.3131], ["S", "4i", 0.4592, 0, 0.8876]], "relaxed_in": "r²SCAN+rVV10", "starting_structure": "a guess, made by putting other elements into a known structure and scaling its cell"}, "values": {"formation_energy_with_its_atom_put_in_its_element_eV": null, "element_as": null, "change_of_net_moment_muB": null}, "ground_state": {"method": "r²SCAN+rVV10", "program": "dft", "energy_above_hull_meV_per_atom": 61, "magnetic_order": "none"}, "notes_on_the_results": {"notes": ["Another defect let the crystal relax to a form that is 6 meV per atom lower, so the crystal may be unstable, though in a metal so small a gain may come from the sampling of k-points.", "Its energy isn't settled. Of the 46 atoms over 5.1 Å away, it moves 1 by more than the 0.5 Å that is allowed. The largest such move is S's 0.57 Å, so the supercell may be too small for it, or the crystal unstable. It changes the moments of atoms over 5.1 Å away by up to 0.7 μB, so either its own holes or electrons have settled far from it, or the whole supercell has turned magnetic. In a supercell of 69 atoms that repeats every 10.1 Å, the calculation gave 1.64 eV for the vacancy on Ni1, against ferromagnetic fcc Ni (space group Fm-3m). The vacancy is set against the supercell relaxed without it, which lies 0.18 eV under the undistorted crystal. The cell's net moment changed by 0.85 μB. A lone vacancy's energy in this crystal may be very different, so nothing here counts as a value. A learned potential (PET-OMat) gave DFT its first guess.", "The remaining notes are on the crystal's structure and ground state.", "The ground state's bands, in r²SCAN+rVV10, touch or overlap only slightly, and that functional can close a real gap."]}, "run_times": {"this_property": ["The learned potential PET-OMat, relaxations of a supercell with a vacancy (68 atoms, 2 defect positions): 69 s on 16 vCPUs (AMD EPYC).", "r²SCAN+rVV10 relaxation in a fixed cell, 11 runs (12 k-points): from 34 s (68 atoms, 8 steps) to 5.1 min (68 atoms, spin-polarised, 9 steps) on 16 vCPUs, summing to 19 min.", "r²SCAN+rVV10 single point, 19 runs: from 7 s (23 atoms, 36 k-points) to 9.0 min (68 atoms, 120 k-points, spin-polarised) on 16 vCPUs, summing to 31 min.", "Together these used 14 vCPU-hours.", "Its runs, timed or not, include those on the perfect crystal, but not any shared ones behind its element's energy."]}}